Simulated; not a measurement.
{"formula": "Y3Pt4Zn4", "space_group": "Immm", "property": "relaxed structure and formation energy", "method": {"name": "r²SCAN", "program": "our DFT code", "known_error": "On alloys and other crystals with few anions or none in our tests, it missed measured formation enthalpies by 0.05 eV per atom and volumes by 1.5% on average. Its competing phases and elements may have used any of our builds. Put on one zero, their energies agreed within 0.13 meV per atom in nine of ten, but about one magnetic run in fifty ended in another state."}, "notes": ["A learned potential took the relaxation's first steps, and DFT finished it. No distortion of lower symmetry was looked for, except any that an order of spins or orbitals brings, so the crystal may be unstable against one.", "The values with spin–orbit coupling rest on a further run, with no atom moved. All the others leave it out. In our tests on six compounds, our DFT code and VASP differed by 0.01 eV per atom on average in the coupling's effect on the formation energy.", "The hull is built from a list of measured and predicted phases of these elements, in the same method. Most of those were relaxed by a learned potential and then loosely by DFT, which in a few left the potential's cell as it was.", "In our tests the cohesive energies of 22 transition metals missed by 0.4 eV per atom on average, and a compound carries its elements' errors in proportion.", "The states at the Fermi level are averaged over about 0.1 eV.", "A label such as Y1 counts that element's sites, in the structure's order.", "The formation energy is relative to hcp Y (ferromagnetic in r²SCAN, unlike the real metal; the moments lower that metal by about 40 meV per Y atom), fcc Pt and hcp Zn.", "Our list of phases has no other structure of this formula, so none was compared."], "structure": {"cell": {"a": 3.999, "b": 7.361, "c": 14.055}, "sites": [["Y", "2a", 0, 0, 0], ["Y", "4j", 0.5, 0, 0.3752], ["Pt", "4h", 0, 0.1955, 0.5], ["Pt", "4i", 0, 0, 0.2199], ["Zn", "8l", 0, 0.3034, 0.3269]], "relaxed_in": "r²SCAN", "before_relaxation": {"source": "a calculated one from the Alexandria database", "space_group": "Immm", "cell": {"a": 4.024, "b": 7.446, "c": 14.164}, "sites": [["Y", "2a", 0, 0, 0], ["Y", "4j", 0.5, 0, 0.3758], ["Pt", "4h", 0, 0.1949, 0.5], ["Pt", "4i", 0, 0, 0.2202], ["Zn", "8l", 0, 0.3028, 0.327]]}}, "values": {"formation_energy_eV_per_atom": -0.97, "energy_above_hull_meV_per_atom": 10, "cohesive_energy_eV_per_atom": 4.69, "band_gap_eV": 0.0, "states_at_fermi_level_per_eV_per_atom": 0.45, "unenhanced_sommerfeld_coefficient_mJ_per_K2_per_mol_of_atoms": 1.07, "density_g_per_cm3": 10.5, "volume_Å3_per_atom": 18.81, "magnetic_order": "none", "formation_energy_with_spin_orbit_eV_per_atom": -0.947, "band_gap_with_spin_orbit_eV": 0.0, "states_at_fermi_level_with_spin_orbit_per_eV_per_atom": 0.49, "dimensions_of_bonding": 3, "is_polar": false, "nearest_neighbours_Å": {"Pt–Zn": 2.55, "Y–Pt": 2.96}, "neighbours": {"Y1": "6 Pt (4 at 3.00 and 2 at 3.09 Å) and 8 Zn at 3.47 Å", "Y2": "6 Pt (2 at 2.96 and 4 at 3.02 Å), 6 Zn (4 at 3.07 and 2 at 3.19 Å) and 1 Y at 3.51 Å", "Pt1": "2 Zn at 2.56 Å (144° apart), 1 Pt at 2.88 Å and 6 Y (2 at 3.00 and 4 at 3.02 Å)", "Pt2": "6 Zn (4 at 2.55 and 2 at 2.69 Å) and 3 Y (2 at 2.96 and 1 at 3.09 Å)", "Zn": "4 Pt (2 at 2.55, 1 at 2.56 and 1 at 2.69 Å), 3 Zn (1 at 2.89 and 2 at 3.05 Å) and 5 Y (2 at 3.07, 1 at 3.19 and 2 at 3.47 Å)"}, "lowest_mixture_of_other_formulas": [{"formula": "YPtZn", "space_group": "Pnma", "share_of_atoms": 0.545, "formation_energy_eV_per_atom": -1.04, "structure_is_by_analogy": true}, {"formula": "Y2Pt4Zn3", "space_group": "Cmce", "share_of_atoms": 0.273, "formation_energy_eV_per_atom": -0.977, "structure_is_from": "OQMD"}, {"formula": "YPt2Zn3", "space_group": "P6/mmm", "share_of_atoms": 0.182, "formation_energy_eV_per_atom": -0.805, "structure_is_from": "OQMD"}], "energy_above_that_mixture_meV_per_atom": 10}, "notes_on_the_results": {"notes": ["The relaxed crystal is itself among the listed phases, one built by analogy with a form of La₃Pt₄Zn₄.", "No lower state came from starting with parallel or opposed spins."]}, "run_times": {"relaxation_and_ground_state": ["The learned potential PET-MAD, first guess at the structure, which DFT may not use (11 atoms): 10 s on 4 vCPUs (AMD EPYC).", "Our DFT code, r²SCAN single point, 8 runs (11 atoms): from 15 s (160 k-points, light settings) to 40 s (160 k-points, spin-polarised, light settings) on 4 vCPUs (Intel Xeon), summing to 3.4 min.", "Our DFT code, r²SCAN single point, 4 runs: from 11 s (11 atoms, 480 k-points) to 34 s (22 atoms, 120 k-points, spin-polarised, light settings) on 16 vCPUs (Intel Xeon), summing to 87 s.", "Our DFT code, r²SCAN relaxation, 2 runs (11 atoms, 5 steps): 8 s (192 k-points) and 20 s (480 k-points) on 16 vCPUs (Intel Xeon).", "Our DFT code, r²SCAN single point with band energies (11 atoms, 240 k-points, bands at 193 k-points): 18 s on 16 vCPUs (Intel Xeon).", "Our DFT code, r²SCAN single point with density of states (11 atoms, 80 k-points, 640-point k-mesh for the density of states): 10 s on 16 vCPUs (Intel Xeon).", "Our DFT code, r²SCAN+SOC single point with density of states (11 atoms, 80 k-points, 640-point k-mesh for the density of states): 26 s on 16 vCPUs (Intel Xeon).", "Together these used 59 vCPU-minutes."]}}